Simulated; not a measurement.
{"subject": "A step of wet etching: the Si–N bond of Si(NH₂)₃–NHBH₂, attacked in water by water, with 3 further water molecules", "context": "The cluster is a free molecule that stands for one site of SiBN, with no lattice to hold it. The etchant is met in rinses and every aqueous bath. Clusters and etchants are crossed systematically, so this needn't be a workable etch, and one step's rate isn't a film's etch rate.", "cluster_smiles": "B[NH:2][Si:1](N)(N)N", "etchant_smiles": "[OH2:3]", "numbered_atoms": "1 is the centre, 2 leaves it, and 3 or an atom like it attacks. Protons on N, O, S and halogens are free to move, so the names are of the starting forms.", "total_charge": 0, "method": {"search": "A learned potential (OrbMol-v2), with a correction for the solvent that we fitted to DFT, searched at random for the complexes, intermediates and saddles, with protons passing directly or by way of the other molecules. It kept only paths on which the named etchant breaks the named bond, though a water may bind the centre too, and which leave the cluster's other bonds whole. So an attack by another of the molecules, on another bond or on a capping group may be faster. Most of that search ran on a quicker network that we taught to copy the potential, which then refined the lowest. All structures are closed shells, so no path by way of radicals, or of the solid's own electrons and holes, was searched.", "structures_and_vibrations": "B3LYP-D4 in PySCF, in a C-PCM continuum of water with SMD's radii (but at least 2 Å for metals), then converged the lowest candidates, followed each saddle downhill to both its ends by relaxations in short steps, and gave the vibrations, by differences of its forces. Its basis is def2-SVP on H to F, and def2-TZVP on heavier atoms without the main groups' f functions, with diffuse functions on N, chalcogens and halogens. Every structure, vibration and energy here is from DFT or beyond. ", "energies": "Final energies are single points by PySCF, in the def2-TZVPD basis with density fitting, in SMD's continuum of water at 25 °C, with SMD18's radii for Br and I and at least 2 Å for each metal. Elements past Kr have def2's scalar-relativistic core potentials, and there is no other relativity, no spin–orbit coupling and no counterpoise correction. The second continuum is C-PCM, with 1.2 times the van der Waals radii (1.32 Å for H, and at least 2.4 Å for metals) and no surface tensions. The values in a vacuum are on the same structures. There most ions with two or more negative charges don't bind their last electrons, which only the basis holds in. CCSD(T) is a composite estimate of its basis limit in a vacuum, with ωB97M-V's solvation energy added: Hartree–Fock in quadruple zeta, MP2's correlation extrapolated from triple and quadruple zeta (both by PySCF), and Psi4's DLPNO-CCSD(T) less its local MP2 in triple zeta, with its normal cut-offs, but for a tight one on pairs and looser ones on triples. The bases are jun-cc-pV(n+d)Z for H, B to F and Al to Cl, cc-pwCVnZ for the d block, and aug-cc-pwCVnZ less its highest diffuse shell for the heavier p block, with core potentials from Cu on. The d block's outer cores and the heavier p block's d shells are correlated, and other cores are frozen. On 14 small reactions of ours, the local approximation was 0.014 eV (0.6% of their mean size) from canonical CCSD(T) on average, and at most 0.04 eV (3%), and bound every complex a little too weakly.", "charges_and_bond_orders": "Charges, Wiberg's bond orders (both in intrinsic atomic orbitals) and frontier levels are ωB97M-V's in SMD. Atoms are numbered by their lines in that point's own structure, and angles are in degrees.", "free_energies": "A free energy adds to each method's energy the zero-point and thermal terms of a rigid rotor and harmonic oscillator, with Grimme's free-rotor entropy for soft modes, at 1 mol/L. Each state is the lowest arrangement that was found for it, with no symmetry number or entropy of conformers, so values are for one bond. Changes of conformer and of hydrogen bonds, the moves of protons away from an intermediate's centre or within the reactants' and products' complexes, and a metal's uptake of water are all taken to be fast.", "barriers_and_rates": "The barrier is the largest rise in free energy along the path, from the separate reactants, their complex, or any intermediate that is reached before that rise's top. B3LYP-D4, with estimated thermal terms, judges which minima off the path are so reached. But where such a minimum seemed deep enough to raise the barrier, and its way in lay within about 30 kJ/mol of that top, ωB97M-V at 25 °C settles it for all methods. Every method's barrier is along the path that is lowest by ωB97M-V, which needn't be its own lowest. Rates are Eyring's, with no tunnelling or recrossing. The continuum is that of pure water at 25 °C at every temperature, which is a rough stand-in for a hot or concentrated bath, and its own entropy is counted in the energy. Bringing molecules together costs a gas's entropy here, so a barrier from the separate reactants probably grows too fast with temperature, by roughly 15 kJ/mol in 100 K, and these rates give no reliable activation energy."}, "known_errors": "These calculations missed their check against measurements, in every method. On 31 measured rates of molecules in water, ωB97M-V's barriers are 13 kJ/mol (17%) off on average, which is over a hundredfold in rate. It orders 49 of 53 clearly different pairs of molecules' rates rightly, but its differences are about as far off as the measured ones are large. Against 19 etch rates of Si, Ge and their compounds, each taken as one site's barrier, it's 27 kJ/mol (30%) off, and orders only 16 of 21 clear pairs rightly, so it doesn't predict selectivities. Its 22 activation energies are 30 kJ/mol (51%) too low on average. No molecule tested an oxidation, fluoride's attack on Si, or any bond of Si or Ge but Si–O, and nothing tested HfO₂, ZrO₂, a low-k film or any III–V compound but AlN. For Si–N bonds, ωB97M-V's barriers are 38 kJ/mol (40%) too low on average against six etch rates of silicon nitride, and they wrongly make it faster than silica in dilute HF. In our own tests, three new searches in place of the one, with an earlier and less thorough way of following them up, moved 102 barriers by 4 kJ/mol (6%) on average, 13 of them by over 10, and by at most 26. Converging and vibrating the structures again in a triple-zeta basis on every atom moved 21 smaller cases' barriers by 1.2 kJ/mol (1.4%) on average, and by at most 4. The forces leave out the grid's response. Adding it, on a finer grid, moved 34 structures' free energies by 0.3 kJ/mol on average (0.4% of a typical barrier), and by at most 3.", "separate_reactants": {"about": "The zero of every level is the cluster alone at 1 mol/L, and the etchant together with its waters at 13.8 mol/L, which is pure water's 55.3 shared among such clusters, each in the continuum.", "cluster": {"centre": "Si3", "centre's_charge": 1.75, "centre's_neighbours": [{"atoms": "Si3–N2", "group": "NH(B), which leaves", "length_ang": 1.76, "bond_order": 0.67, "charge": -0.95, "hydrogen_bonds_accepted": 0}, {"atoms": "Si3–N4", "group": "NH₂", "length_ang": 1.72, "bond_order": 0.81, "charge": -1.06, "hydrogen_bonds_accepted": 0, "angle_from_the_leaving_atom": 102}, {"atoms": "Si3–N5", "group": "NH₂", "length_ang": 1.714, "bond_order": 0.81, "charge": -1.05, "hydrogen_bonds_accepted": 0, "angle_from_the_leaving_atom": 105}, {"atoms": "Si3–N6", "group": "NH₂", "length_ang": 1.712, "bond_order": 0.83, "charge": -1.05, "hydrogen_bonds_accepted": 0, "angle_from_the_leaving_atom": 119}], "highest_filled_eV": -9.312, "lowest_empty_eV": 0.822}, "etchant_with_its_waters": {"molecules": "4 H₂O", "highest_filled_eV": -11.552}}, "mechanism": "associative: the centre takes a new group, and the bond breaks afterwards", "lowest_path_found": [{"point": "the reactants' complex", "molecules": "BSiH₉N₄ + 4 H₂O", "free_energy_at_25_C_kJ_per_mol": {"ωB97M-V": 14.7, "PBE0-D3(BJ)": 5.3, "r²SCAN-D4": 7.9, "LC-ωPBE-D3(BJ)": 10.8, "CCSD(T)": 15.9, "ωB97M-V in C-PCM": 24.9}, "energy_without_thermal_terms_by_ωB97M-V_kJ_per_mol": -35.3, "centre": "Si3", "centre's_charge": 1.78, "centre's_neighbours": [{"atoms": "Si3–N2", "group": "NH(B), which leaves", "length_ang": 1.749, "bond_order": 0.69, "charge": -0.95, "hydrogen_bonds_accepted": 0}, {"atoms": "Si3–N4", "group": "NH₂", "length_ang": 1.724, "bond_order": 0.8, "charge": -1.01, "hydrogen_bonds_accepted": 1, "angle_from_the_leaving_atom": 104}, {"atoms": "Si3–N5", "group": "NH₂", "length_ang": 1.723, "bond_order": 0.79, "charge": -1.01, "hydrogen_bonds_accepted": 1, "angle_from_the_leaving_atom": 112}, {"atoms": "Si3–N6", "group": "NH₂", "length_ang": 1.732, "bond_order": 0.78, "charge": -1.01, "hydrogen_bonds_accepted": 1, "angle_from_the_leaving_atom": 115}]}, {"point": "saddle 1", "what": "Between the two ends of its descents, Si3–O9 forms.", "unstable_mode_per_cm": "89i", "that_mode_mostly_changes": ["Si3–O9"], "free_energy_at_25_C_kJ_per_mol": {"ωB97M-V": 78.4, "PBE0-D3(BJ)": 71.6, "r²SCAN-D4": 65.0, "LC-ωPBE-D3(BJ)": 75.1, "CCSD(T)": 87.1, "ωB97M-V in C-PCM": 82.6}, "energy_without_thermal_terms_by_ωB97M-V_kJ_per_mol": 31.4, "centre": "Si3", "centre's_charge": 1.76, "centre's_neighbours": [{"atoms": "Si3–N2", "group": "NH(B), which leaves", "length_ang": 1.749, "bond_order": 0.71, "charge": -0.95, "hydrogen_bonds_accepted": 0}, {"atoms": "Si3–N4", "group": "NH₃", "length_ang": 1.843, "bond_order": 0.55, "charge": -0.79, "hydrogen_bonds_accepted": 0, "angle_from_the_leaving_atom": 103}, {"atoms": "Si3–N5", "group": "NH₂", "length_ang": 1.695, "bond_order": 0.87, "charge": -1.04, "hydrogen_bonds_accepted": 0, "angle_from_the_leaving_atom": 104}, {"atoms": "Si3–N6", "group": "NH₂", "length_ang": 1.696, "bond_order": 0.87, "charge": -1.03, "hydrogen_bonds_accepted": 0, "angle_from_the_leaving_atom": 107}, {"atoms": "Si3–O9", "group": "OH", "length_ang": 2.821, "bond_order": 0.09, "charge": -0.94, "hydrogen_bonds_accepted": 2, "angle_from_the_leaving_atom": 175}]}, {"point": "intermediate 1", "what": "an adduct", "molecules": "BSiH₁₁N₄O + 3 H₂O", "free_energy_at_25_C_kJ_per_mol": {"ωB97M-V": -9.2, "PBE0-D3(BJ)": -14.9, "r²SCAN-D4": -18.1, "LC-ωPBE-D3(BJ)": -13.7, "CCSD(T)": -9.5, "ωB97M-V in C-PCM": 1.7}, "energy_without_thermal_terms_by_ωB97M-V_kJ_per_mol": -68.8, "centre": "Si3", "centre's_charge": 1.74, "centre's_neighbours": [{"atoms": "Si3–N2", "group": "NH(B), which leaves", "length_ang": 1.832, "bond_order": 0.59, "charge": -0.92, "hydrogen_bonds_accepted": 0}, {"atoms": "Si3–N4", "group": "NH₃", "length_ang": 2.059, "bond_order": 0.38, "charge": -0.76, "hydrogen_bonds_accepted": 0, "angle_from_the_leaving_atom": 178}, {"atoms": "Si3–N5", "group": "NH₂", "length_ang": 1.757, "bond_order": 0.74, "charge": -1.0, "hydrogen_bonds_accepted": 1, "angle_from_the_leaving_atom": 94}, {"atoms": "Si3–N6", "group": "NH₂", "length_ang": 1.751, "bond_order": 0.75, "charge": -1.0, "hydrogen_bonds_accepted": 1, "angle_from_the_leaving_atom": 94}, {"atoms": "Si3–O7", "group": "OH", "length_ang": 1.689, "bond_order": 0.68, "charge": -0.88, "hydrogen_bonds_accepted": 1, "angle_from_the_leaving_atom": 95}]}, {"point": "saddle 2", "what": "Between the two ends of its descents, Si3–O8 forms and H14 moves from O8 to N4.", "unstable_mode_per_cm": "160i", "that_mode_mostly_changes": ["Si3–O8"], "free_energy_at_25_C_kJ_per_mol": {"ωB97M-V": 73.0, "PBE0-D3(BJ)": 68.4, "r²SCAN-D4": 59.9, "LC-ωPBE-D3(BJ)": 67.2, "CCSD(T)": 80.5, "ωB97M-V in C-PCM": 88.2}, "energy_without_thermal_terms_by_ωB97M-V_kJ_per_mol": 12.4, "centre": "Si3", "centre's_charge": 1.75, "centre's_neighbours": [{"atoms": "Si3–N2", "group": "NH(B), which leaves", "length_ang": 1.797, "bond_order": 0.64, "charge": -0.91, "hydrogen_bonds_accepted": 0}, {"atoms": "Si3–N4", "group": "NH₃", "length_ang": 1.907, "bond_order": 0.51, "charge": -0.77, "hydrogen_bonds_accepted": 0, "angle_from_the_leaving_atom": 147}, {"atoms": "Si3–N5", "group": "NH₃", "length_ang": 1.971, "bond_order": 0.46, "charge": -0.76, "hydrogen_bonds_accepted": 0, "angle_from_the_leaving_atom": 89}, {"atoms": "Si3–N6", "group": "NH₂", "length_ang": 1.757, "bond_order": 0.73, "charge": -1.0, "hydrogen_bonds_accepted": 1, "angle_from_the_leaving_atom": 110}, {"atoms": "Si3–O7", "group": "OH", "length_ang": 1.714, "bond_order": 0.65, "charge": -0.94, "hydrogen_bonds_accepted": 0, "angle_from_the_leaving_atom": 95}, {"atoms": "Si3–O8", "group": "OH", "length_ang": 2.687, "bond_order": 0.13, "charge": -1.01, "hydrogen_bonds_accepted": 2, "angle_from_the_leaving_atom": 80}]}, {"point": "intermediate 2", "what": "an adduct", "molecules": "BSiH₁₃N₄O₂ + 2 H₂O", "free_energy_at_25_C_kJ_per_mol": {"ωB97M-V": -9.9, "PBE0-D3(BJ)": -11.1, "r²SCAN-D4": -21.4, "LC-ωPBE-D3(BJ)": -13.7, "CCSD(T)": -8.3, "ωB97M-V in C-PCM": 1.4}, "energy_without_thermal_terms_by_ωB97M-V_kJ_per_mol": -83.1, "centre": "Si3", "centre's_charge": 1.73, "centre's_neighbours": [{"atoms": "Si3–N2", "group": "NH(B), which leaves", "length_ang": 1.869, "bond_order": 0.57, "charge": -0.9, "hydrogen_bonds_accepted": 0}, {"atoms": "Si3–N4", "group": "NH₃", "length_ang": 2.002, "bond_order": 0.41, "charge": -0.74, "hydrogen_bonds_accepted": 0, "angle_from_the_leaving_atom": 88}, {"atoms": "Si3–N5", "group": "NH₃", "length_ang": 2.012, "bond_order": 0.4, "charge": -0.75, "hydrogen_bonds_accepted": 0, "angle_from_the_leaving_atom": 88}, {"atoms": "Si3–N6", "group": "NH₂", "length_ang": 1.83, "bond_order": 0.62, "charge": -0.98, "hydrogen_bonds_accepted": 1, "angle_from_the_leaving_atom": 179}, {"atoms": "Si3–O7", "group": "OH", "length_ang": 1.757, "bond_order": 0.58, "charge": -0.96, "hydrogen_bonds_accepted": 0, "angle_from_the_leaving_atom": 92}, {"atoms": "Si3–O8", "group": "OH", "length_ang": 1.763, "bond_order": 0.56, "charge": -0.9, "hydrogen_bonds_accepted": 1, "angle_from_the_leaving_atom": 92}]}, {"point": "saddle 3", "what": "Between the two ends of its descents, Si3–N2 breaks and H23 moves from O8 to N2.", "unstable_mode_per_cm": "201i", "that_mode_mostly_changes": ["N2–Si3", "N2–H23"], "free_energy_at_25_C_kJ_per_mol": {"ωB97M-V": 67.5, "PBE0-D3(BJ)": 64.1, "r²SCAN-D4": 55.9, "LC-ωPBE-D3(BJ)": 70.1, "CCSD(T)": 73.2, "ωB97M-V in C-PCM": 77.0}, "energy_without_thermal_terms_by_ωB97M-V_kJ_per_mol": 1.6, "centre": "Si3", "centre's_charge": 1.78, "centre's_neighbours": [{"atoms": "Si3–N2", "group": "NH(B), which leaves", "length_ang": 2.672, "bond_order": 0.15, "charge": -0.95, "hydrogen_bonds_accepted": 1}, {"atoms": "Si3–N4", "group": "NH₃", "length_ang": 1.97, "bond_order": 0.44, "charge": -0.75, "hydrogen_bonds_accepted": 0, "angle_from_the_leaving_atom": 89}, {"atoms": "Si3–N5", "group": "NH₃", "length_ang": 1.958, "bond_order": 0.45, "charge": -0.75, "hydrogen_bonds_accepted": 0, "angle_from_the_leaving_atom": 84}, {"atoms": "Si3–N6", "group": "NH₂", "length_ang": 1.753, "bond_order": 0.75, "charge": -1.0, "hydrogen_bonds_accepted": 1, "angle_from_the_leaving_atom": 178}, {"atoms": "Si3–O7", "group": "OH", "length_ang": 1.692, "bond_order": 0.68, "charge": -0.94, "hydrogen_bonds_accepted": 0, "angle_from_the_leaving_atom": 74}, {"atoms": "Si3–O8", "group": "OH", "length_ang": 1.7, "bond_order": 0.65, "charge": -0.91, "hydrogen_bonds_accepted": 1, "angle_from_the_leaving_atom": 72}], "other_changing_bonds": [{"atoms": "N2–H23", "length_ang": 1.926, "bond_order": 0.06}]}, {"point": "the products' complex", "molecules": "SiH₉N₃O₂ + BH₄N + 2 H₂O", "free_energy_at_25_C_kJ_per_mol": {"ωB97M-V": -64.4, "PBE0-D3(BJ)": -64.9, "r²SCAN-D4": -76.9, "LC-ωPBE-D3(BJ)": -68.6, "CCSD(T)": -61.6, "ωB97M-V in C-PCM": -49.6}, "energy_without_thermal_terms_by_ωB97M-V_kJ_per_mol": -115.1, "centre": "Si3", "centre's_charge": 1.75, "centre's_neighbours": [{"atoms": "Si3–N2", "group": "NH₂(B), which leaves", "length_ang": 3.793, "bond_order": 0, "charge": -0.78, "hydrogen_bonds_accepted": 0}, {"atoms": "Si3–N4", "group": "NH₃", "length_ang": 2.023, "bond_order": 0.4, "charge": -0.76, "hydrogen_bonds_accepted": 0}, {"atoms": "Si3–N5", "group": "NH₃", "length_ang": 1.991, "bond_order": 0.41, "charge": -0.76, "hydrogen_bonds_accepted": 0}, {"atoms": "Si3–N6", "group": "NH₂", "length_ang": 1.727, "bond_order": 0.8, "charge": -1.05, "hydrogen_bonds_accepted": 0}, {"atoms": "Si3–O7", "group": "O", "length_ang": 1.606, "bond_order": 0.88, "charge": -1.06, "hydrogen_bonds_accepted": 3}, {"atoms": "Si3–O8", "group": "OH", "length_ang": 1.69, "bond_order": 0.67, "charge": -0.93, "hydrogen_bonds_accepted": 0}]}], "another_path": {"mechanism": "associative: the centre takes a new group, and the bond breaks afterwards", "points": ["the reactants' complex", "saddle 1", "intermediate 1", {"point": "saddle 4", "what": "Between the two ends of its descents, Si3–N2 breaks, H20 moves from O7 to O9 and H22 moves from O9 to N2.", "unstable_mode_per_cm": "507i", "that_mode_mostly_changes": ["O9–H22", "N2–H22"], "free_energy_at_25_C_kJ_per_mol": {"ωB97M-V": 83.9, "PBE0-D3(BJ)": 73.3, "r²SCAN-D4": 64.2, "LC-ωPBE-D3(BJ)": 76.8, "CCSD(T)": 91.0, "ωB97M-V in C-PCM": 98.2}, "energy_without_thermal_terms_by_ωB97M-V_kJ_per_mol": 31.4, "centre": "Si3", "centre's_charge": 1.74, "centre's_neighbours": [{"atoms": "Si3–N2", "group": "NH₂(B), which leaves", "length_ang": 2.094, "bond_order": 0.35, "charge": -0.86, "hydrogen_bonds_accepted": 0}, {"atoms": "Si3–N4", "group": "NH₂", "length_ang": 1.715, "bond_order": 0.82, "charge": -1.03, "hydrogen_bonds_accepted": 0, "angle_from_the_leaving_atom": 90}, {"atoms": "Si3–N5", "group": "NH₂", "length_ang": 1.749, "bond_order": 0.75, "charge": -1.0, "hydrogen_bonds_accepted": 1, "angle_from_the_leaving_atom": 89}, {"atoms": "Si3–N6", "group": "NH₃", "length_ang": 1.95, "bond_order": 0.46, "charge": -0.77, "hydrogen_bonds_accepted": 0, "angle_from_the_leaving_atom": 179}, {"atoms": "Si3–O7", "group": "OH", "length_ang": 1.66, "bond_order": 0.74, "charge": -0.96, "hydrogen_bonds_accepted": 0, "angle_from_the_leaving_atom": 90}], "other_changing_bonds": [{"atoms": "N2–H22", "length_ang": 1.168, "bond_order": 0.54}, {"atoms": "O9–H22", "length_ang": 1.381, "bond_order": 0.3}]}, "the products' complex"]}, "other_minima": [{"point": "intermediate 3", "what": "an adduct", "molecules": "BSiH₁₁N₄O + 3 H₂O", "free_energy_at_25_C_kJ_per_mol": {"ωB97M-V": -25.2, "PBE0-D3(BJ)": -28.7, "r²SCAN-D4": -37.3, "LC-ωPBE-D3(BJ)": -32.6, "CCSD(T)": -23.3, "ωB97M-V in C-PCM": -9.6}, "energy_without_thermal_terms_by_ωB97M-V_kJ_per_mol": -76.3, "centre": "Si3", "centre's_charge": 1.73, "centre's_neighbours": [{"atoms": "Si3–N2", "group": "NH(B), which leaves", "length_ang": 1.779, "bond_order": 0.62, "charge": -0.94, "hydrogen_bonds_accepted": 0}, {"atoms": "Si3–N4", "group": "NH₃", "length_ang": 2.027, "bond_order": 0.4, "charge": -0.76, "hydrogen_bonds_accepted": 0, "angle_from_the_leaving_atom": 89}, {"atoms": "Si3–N5", "group": "NH₂", "length_ang": 1.72, "bond_order": 0.83, "charge": -1.04, "hydrogen_bonds_accepted": 0, "angle_from_the_leaving_atom": 117}, {"atoms": "Si3–N6", "group": "NH₃", "length_ang": 2.005, "bond_order": 0.41, "charge": -0.75, "hydrogen_bonds_accepted": 0, "angle_from_the_leaving_atom": 91}, {"atoms": "Si3–O8", "group": "O", "length_ang": 1.61, "bond_order": 0.87, "charge": -1.04, "hydrogen_bonds_accepted": 3, "angle_from_the_leaving_atom": 116}], "imaginary_modes_counted_as_real_per_cm": ["29i"]}], "net_reaction": {"about": "That bond's reaction with the neutral reagent, between separate molecules in the continuum with no explicit water, each at 1 mol/L but for water, which is pure. Against eight measured equilibria, ωB97M-V's net reactions are 28 kJ/mol (109%) too favourable for the four in which HF replaces a borate's OH, and 6 (47%) off on average for the rest.", "smiles": "BN[Si](N)(N)N + O >> BN + N[Si](N)(N)O", "free_energy_at_25_C_kJ_per_mol": {"ωB97M-V": -57.4, "PBE0-D3(BJ)": -55.0, "r²SCAN-D4": -60.0, "LC-ωPBE-D3(BJ)": -55.7, "CCSD(T)": -55.4, "ωB97M-V in C-PCM": -61.0}, "energy_without_thermal_terms_by_ωB97M-V_kJ_per_mol": -46.2}, "other_saddles_or_held_points": {"about": "These are the structures' own B3LYP-D4 energies, with no thermal terms, above the reactants' complex. None is on the paths above.", "list": [{"between": ["intermediate 1", "an adduct"], "is_a_saddle": true, "energy_kJ_per_mol": 3.0, "changing_bonds_ang": ["N–H 1.31", "O–H 1.21"]}, {"between": ["intermediate 3", "intermediate 1"], "is_a_saddle": true, "energy_kJ_per_mol": 24.4, "changing_bonds_ang": ["N–H 1.27", "O–H 1.67", "O–H 1.24"]}, {"between": ["intermediate 2", "an adduct"], "is_a_saddle": true, "energy_kJ_per_mol": 49.1, "changing_bonds_ang": ["Si–O 2.52"]}, {"between": ["intermediate 3", "an adduct"], "is_a_saddle": true, "energy_kJ_per_mol": 79.5, "changing_bonds_ang": ["Si–O 2.67", "O–H 1.66"]}, {"between": ["the products' complex", "an adduct"], "is_a_saddle": true, "energy_kJ_per_mol": 91.8, "changing_bonds_ang": ["N–Si 2.80", "N–H 1.76"]}]}, "starts_in_the_search": 7846, "series": ["Si(NH₂)₃ bound to N, in which what changes is the group that leaves", "Si(NH₂)₃–NHBH₂ with each etchant"], "structures_ang": {"the separate cluster": ["B -1.792 -0.699 -1.398", "N -0.487 -0.235 -1.204", "Si 0.379 0.171 0.274", "N 2.017 0.175 -0.251", "N -0.221 -0.926 1.448", "N 0.152 1.717 0.974", "H -2.210 -0.870 -2.523", "H -2.507 -0.931 -0.450", "H 0.040 -0.042 -2.057", "H 2.358 -0.573 -0.852", "H 2.746 0.465 0.398", "H -0.386 -1.901 1.210", "H 0.069 -0.834 2.419", "H 0.546 2.546 0.536", "H -0.705 1.938 1.475"], "the reactants' complex": ["B -0.121 -3.006 -2.338", "N 0.454 -2.105 -1.431", "Si -0.304 -0.833 -0.502", "N 0.541 -0.856 1.001", "N -2.009 -1.039 -0.371", "N -0.100 0.765 -1.140", "O 3.016 0.467 0.632", "O -2.818 0.883 1.651", "O -0.677 2.612 0.885", "O 1.982 2.806 1.834", "H 0.580 -3.795 -2.930", "H -1.315 -2.994 -2.525", "H 1.470 -2.165 -1.330", "H 0.738 -1.770 1.409", "H 2.193 -0.074 0.768", "H -2.338 -1.949 -0.045", "H -2.574 -0.766 -1.177", "H -0.489 1.998 0.119", "H 0.857 1.023 -1.385", "H 3.698 0.024 1.159", "H 1.048 2.776 1.531", "H -2.140 1.572 1.490", "H -2.599 0.194 0.979", "H -0.978 3.440 0.481", "H -0.704 1.016 -1.925", "H 2.393 2.012 1.427", "H 0.195 -0.235 1.733"], "saddle 1": ["B 0.932 -0.737 -3.496", "N 0.104 0.113 -2.753", "Si -0.493 -0.111 -1.124", "N 1.049 -0.348 -0.142", "N -1.259 1.359 -0.771", "N -1.287 -1.610 -1.092", "O 0.387 -2.213 1.993", "O 1.688 2.087 1.198", "O -1.280 -0.359 1.574", "O -0.555 1.817 2.660", "H 1.358 -1.749 -2.986", "H 1.228 -0.458 -4.635", "H -0.217 0.958 -3.227", "H 0.935 -1.056 0.613", "H 1.824 -0.669 -0.733", "H -0.978 2.214 -1.246", "H -1.600 1.530 0.170", "H -1.749 -1.922 -0.243", "H -1.761 -1.932 -1.932", "H -0.365 -1.503 1.922", "H 1.360 0.539 0.319", "H 2.466 2.029 1.772", "H 0.904 2.036 1.812", "H -0.893 0.916 2.260", "H -2.222 -0.559 1.660", "H -0.420 1.653 3.604", "H 0.844 -2.027 2.825"], "intermediate 1": ["B 0.223 2.580 -1.694", "N 0.825 1.484 -1.093", "Si 0.191 -0.139 -0.526", "N -0.579 -1.942 0.106", "N 0.496 0.181 1.175", "N 1.358 -1.064 -1.447", "O -1.378 0.091 -1.105", "O -3.510 -0.101 0.697", "O -1.776 1.097 2.542", "O 3.645 -1.308 0.219", "H 0.861 3.573 -1.976", "H -0.967 2.574 -1.955", "H 1.825 1.600 -0.919", "H -1.328 -1.806 0.790", "H -0.991 -2.465 -0.671", "H -0.961 0.778 2.058", "H 1.153 0.935 1.368", "H 1.183 -2.043 -1.667", "H 1.749 -0.603 -2.268", "H -1.497 0.956 -1.533", "H 3.383 -0.935 1.074", "H -1.713 0.702 3.424", "H -2.841 -0.078 -0.022", "H -3.021 0.307 1.446", "H 2.834 -1.210 -0.350", "H 0.720 -0.606 1.784", "H 0.114 -2.557 0.543"], "saddle 2": ["B 0.532 2.741 -0.655", "N -0.322 1.655 -0.824", "Si -0.006 -0.103 -0.635", "N -0.654 -1.777 0.009", "N 0.490 0.240 1.242", "N 1.662 -0.474 -1.042", "O -0.793 -0.540 -2.093", "O -2.464 0.050 0.439", "O -1.908 1.364 2.506", "O 2.350 -3.058 -0.216", "H 0.159 3.863 -0.924", "H 1.657 2.571 -0.234", "H -1.255 1.871 -1.172", "H -1.621 -1.512 0.291", "H -0.706 -2.470 -0.742", "H -0.316 0.557 1.811", "H 1.167 1.007 1.274", "H 2.383 0.092 -0.593", "H 2.131 -2.133 -0.524", "H -0.827 0.169 -2.749", "H 3.304 -3.145 -0.355", "H -2.322 0.915 3.257", "H -3.021 0.500 -0.210", "H -2.234 0.848 1.654", "H 1.851 -0.473 -2.045", "H 0.927 -0.547 1.731", "H -0.165 -2.209 0.796"], "intermediate 2": ["B -2.557 -1.508 -0.762", "N -1.881 -0.322 -1.002", "Si -0.194 0.317 -0.514", "N -0.829 0.387 1.384", "N 0.320 0.239 -2.457", "N 1.472 0.926 -0.066", "O -0.704 1.984 -0.733", "O 0.414 -1.318 -0.262", "O 1.731 -1.824 2.088", "O 2.046 0.957 2.546", "H -2.045 -2.402 -0.114", "H -3.680 -1.687 -1.190", "H -2.416 0.345 -1.560", "H -0.915 -0.547 1.792", "H -0.198 0.915 1.992", "H -0.489 0.215 -3.083", "H 0.872 -0.599 -2.657", "H 2.930 1.333 2.665", "H 1.662 1.856 -0.442", "H -1.659 2.125 -0.742", "H 1.861 1.000 1.532", "H 1.259 -1.675 1.229", "H -0.276 -1.992 -0.341", "H 1.928 -0.912 2.391", "H 2.215 0.316 -0.411", "H 0.886 1.045 -2.735", "H -1.750 0.826 1.451"], "saddle 3": ["B -2.641 -0.929 -2.233", "N -2.312 -0.480 -0.970", "Si -0.012 0.598 -0.141", "N -0.779 0.754 1.667", "N 0.553 0.324 -1.996", "N 1.525 1.260 0.379", "O -0.987 1.890 -0.636", "O 0.083 -1.084 0.087", "O 1.050 -2.123 2.455", "O 3.144 -0.299 2.042", "H -1.797 -0.911 -3.133", "H -3.744 -1.365 -2.555", "H -3.088 -0.542 -0.304", "H -0.265 0.207 2.366", "H -0.824 1.721 2.000", "H 1.363 -0.298 -2.080", "H 0.778 1.198 -2.482", "H 3.836 -0.694 1.492", "H 1.451 2.050 1.022", "H -1.809 1.487 -0.977", "H 2.574 0.224 1.404", "H 0.615 -1.848 1.616", "H -0.781 -1.405 -0.258", "H 1.860 -1.566 2.450", "H 2.162 1.548 -0.365", "H -0.214 -0.118 -2.520", "H -1.740 0.400 1.671"], "the products' complex": ["B -3.100 -1.401 -0.188", "N -2.725 -0.070 -0.260", "Si 1.054 -0.381 -0.189", "N 0.413 -1.459 1.398", "N 1.798 0.497 -1.813", "N 2.657 -0.504 0.443", "O 0.030 0.816 0.126", "O 0.530 -1.597 -1.238", "O -0.615 1.519 2.550", "O -0.657 2.792 -1.421", "H -2.260 -2.247 0.033", "H -4.258 -1.721 -0.345", "H -3.394 0.675 -0.439", "H 0.884 -2.361 1.520", "H 0.539 -0.933 2.268", "H 2.478 -0.077 -2.321", "H 2.258 1.387 -1.596", "H 0.096 3.399 -1.448", "H 3.444 0.007 0.053", "H -1.758 0.262 -0.131", "H -0.354 2.028 -0.829", "H -0.340 1.250 1.613", "H -0.136 -2.212 -0.901", "H 0.101 2.089 2.865", "H 2.859 -0.817 1.388", "H 1.045 0.715 -2.470", "H -0.590 -1.656 1.332"], "saddle 4": ["B 2.302 -0.089 -1.407", "N 0.958 0.160 -1.828", "Si -0.548 0.297 -0.380", "N 0.477 1.262 0.599", "N -0.516 -1.446 -0.244", "N -1.960 0.378 0.964", "O -1.549 1.002 -1.501", "O 1.034 -2.052 2.011", "O 0.215 2.325 -2.919", "O -0.860 -0.677 3.477", "H 2.825 -1.159 -1.612", "H 2.917 0.784 -0.843", "H 0.613 -0.565 -2.462", "H 0.123 1.780 1.399", "H -1.387 -1.321 3.973", "H 0.253 2.195 -3.877", "H -1.376 -1.911 0.047", "H -1.671 -0.009 1.883", "H -2.800 -0.130 0.670", "H -1.039 1.561 -2.167", "H -0.147 -1.208 3.044", "H 0.743 1.185 -2.344", "H 0.550 -1.834 1.164", "H 1.853 -1.535 1.969", "H -2.259 1.345 1.124", "H -0.101 -1.988 -0.999", "H 1.350 1.653 0.261"], "intermediate 3": ["B 1.712 0.119 -2.064", "N 0.702 -0.742 -1.639", "Si -0.077 -0.841 -0.042", "N -1.871 -0.572 -0.948", "N -0.626 -2.393 0.455", "N 1.687 -1.237 0.823", "O 1.623 1.798 2.120", "O -0.234 0.546 0.761", "O -0.661 2.689 -0.740", "O -2.456 0.982 2.111", "H 2.086 0.104 -3.217", "H 2.224 0.885 -1.276", "H 0.304 -1.352 -2.354", "H -2.120 -1.276 -1.649", "H -2.633 -0.546 -0.265", "H -0.088 -3.022 1.042", "H -1.575 -2.728 0.320", "H 2.144 -2.080 0.463", "H 1.598 -1.349 1.837", "H 1.741 2.641 1.659", "H 0.918 1.311 1.589", "H 0.072 2.711 -1.372", "H -1.879 0.336 -1.421", "H -0.486 1.872 -0.183", "H 2.339 -0.461 0.677", "H -2.834 1.784 1.723", "H -1.611 0.819 1.589"]}, "run_times": ["search by a learned potential (OrbMol-v2) plus a model of solvation (27 atoms): 912 s on 32 vCPUs (AMD EPYC).", "convergence of saddles, with the descents to their ends, by B3LYP-D4 in C-PCM water, in PySCF, 9 runs (27 atoms): 358 to 986 s each on 8 vCPUs (AMD EPYC, Intel Xeon).", "relaxation of the lowest candidates by B3LYP-D4 in C-PCM water, in PySCF, 6 runs (27 atoms): 39 to 683 s each on 8 vCPUs (AMD EPYC, Intel Xeon).", "vibrations by B3LYP-D4 in C-PCM water, in PySCF, 9 runs (27 atoms): 453 to 794 s each on 16 vCPUs (AMD EPYC).", "def2-TZVPD single points in PySCF, in four functionals in SMD water, and in ωB97M-V also in C-PCM and a vacuum, 16 runs (3 to 27 atoms): 18 to 1,364 s each on 4 vCPUs (AMD EPYC, Intel Xeon).", "search by a learned potential (OrbMol-v2) plus a model of solvation, 3 runs (12 to 15 atoms): 99 to 287 s each on 16 vCPUs (AMD EPYC).", "relaxation of the lowest candidates by B3LYP-D4 in C-PCM water, in PySCF, 5 runs (3 to 15 atoms): 17 to 173 s each on 4 vCPUs (AMD EPYC).", "vibrations by B3LYP-D4 in C-PCM water, in PySCF, 5 runs (3 to 15 atoms): 7 to 346 s each on 4 vCPUs (AMD EPYC, Intel Xeon).", "search by a learned potential (OrbMol-v2) plus a model of solvation, 2 runs (3 to 6 atoms): 10 to 15 s each on 4 vCPUs (AMD EPYC, Intel Xeon)."]}